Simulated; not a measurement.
{"formula": "Dy3BeCrS7", "space_group": "P6_3", "property": "lattice thermal conductivity", "of": {"temperature_K": 600}, "method": {"name": "the phonons' Boltzmann equation with three-phonon, four-phonon and isotope scattering but none by spins, and wave-like tunnelling between branches, on forces from r²SCAN", "program": "Our DFT code, phono3py 4.13 and FourPhonon 1.3, with our own scripts for the force constants", "known_error": "In our test of r²SCAN near 300 K on 44 crystals that are bonded in three dimensions, it lay typically 13% above single crystals' measured values and 50% above polycrystals', and one in ten was off by a factor of 2. None of those was a metal or a magnet, or held hydrogen."}, "notes": ["The crystal is taken as perfectly ordered, and any mixing of its elements on one kind of site, as in a solid solution, would usually lower the conductivity, and greatly if their masses differ widely.", "The conductivity is a mean over directions, for the perfect lattice as it is at 0 K, whether or not that survives to this temperature.", "The force constants were fitted to the forces in 58 randomly displaced supercells, with Born charges found by perturbation theory in our DFT code with PBEsol+U, on the crystal as relaxed in that, with a U of 2.8 eV on Cr.", "The forces are those of the antiferromagnetic state that was calculated, at 0 K. Heat that the spins carry is left out, and so is their scattering of phonons. That scattering would lower the lattice's part, above all where the spins are disordered. In our test at 300 K, MnF₂, MnO and MnTe, and NiO and Fe₂O₃ with a U, came out at 0.7 to 1.4 times their measured conductivities, but Cr₂O₃ at 3.4 times.", "The strongest bonds set the cubic forces' share, which says little of a loosely held atom.", "The carriers' medians are weighted by the heat that each mode carries, and that of the free path needn't be the product of the other two. These medians follow whichever modes still carry the heat, so more scattering can raise them.", "The carriers' speed along a direction is only its part that way, and the figures that name no direction are of the mean.", "Branches are counted from the lowest at each wavevector.", "The phonons' mesh has 225 wavevectors, and a listed mode's share of the heat is that of all its equivalent wavevectors together. The modes nearest Γ also stand for the longer waves that the mesh misses, so their shares, and those of the lowest frequencies, depend on the mesh.", "Tunnelling between branches is in the conductivity, and is left out of the shares of the heat and of the medians.", "The 4f levels of Dy, which scatter phonons and hold heat in a real crystal, are left out.", "The heat capacity and the diffusivity too are the vibrations' alone.", "Wavevectors q are in the reciprocal axes of the conventional cell.", "Our tests of these vibrations against measurement had no crystal with a partly filled 4f shell in the core.", "The remaining notes are on the crystal's structure and ground state.", "Dy is calculated as trivalent, with its 4f electrons held in the core, so their moment and levels are left out. Its PAW file is pslibrary's, regenerated with an added f projector that was set by agreement with VASP.", "r²SCAN can choose the wrong magnetic order, or give one to a crystal that really has none."], "caution": "The crystal's structure or ground state is in some doubt; see the notes after the results.", "values": {"conductivity_W_per_m_K": 1.1, "conductivity_by_axis_W_per_m_K": {"a": 0.86, "b": 0.86, "c": 1.7}, "isotopically_pure_conductivity_W_per_m_K": 1.2, "conductivity_in_100_nm_grains_W_per_m_K": 0.95, "conductivity_by_axis_within_one_100_nm_grain_W_per_m_K": {"a": 0.73, "b": 0.73, "c": 1.4}, "frequency_below_which_heat_is_carried_in_100_nm_grains_cm-1": {"50%": 45, "90%": 181}, "percent_of_heat_by_the_lowest_three_branches_in_100_nm_grains": 67, "lattice_thermal_diffusivity_mm2_per_s": 0.57, "isochoric_heat_capacity_MJ_per_m3_K": 2.02, "heat_carriers": {"median_free_path_nm": 20, "median_speed_km_per_s": 2.4, "median_lifetime_ps": 6.2, "percent_of_heat_capacity_that_carries_half_the_heat": 0.38}, "heat_carriers_along_the_best_direction": {"median_speed_km_per_s": 2.0, "median_lifetime_ps": 5.7, "percent_of_heat_capacity_that_carries_half_the_heat": 0.39}, "heat_carriers_along_the_worst_direction": {"median_speed_km_per_s": 1.7, "median_lifetime_ps": 6.9, "percent_of_heat_capacity_that_carries_half_the_heat": 0.2}, "frequency_below_which_heat_is_carried_cm-1": {"50%": 38, "90%": 157}, "percent_of_heat_by_frequency_cm-1": {"0 to 50": 68, "50 to 100": 14, "100 to 150": 6, "150 to 200": 5, "200 to 250": 1, "250 to 300": 2, "over 300": 3}, "percent_of_heat_by_branch": {"1": 26, "2": 24, "3": 24, "4": 1, "5": 2, "6": 1, "7 to 72": 22}, "modes_that_carry_the_most_heat": [{"branch": 3, "at": "q = (0, 0, 1/9)", "equivalent_wavevectors": 2, "frequency_cm-1": 30, "speed_km_per_s": 4.7, "lifetime_ps": 37, "percent_of_heat": 10.9}, {"branch": 1, "at": "q = (1/5, 0, 1/9)", "equivalent_wavevectors": 12, "frequency_cm-1": 26, "speed_km_per_s": 2.4, "lifetime_ps": 14, "percent_of_heat": 6.8}, {"branch": 3, "at": "q = (1/5, 0, 1/9)", "equivalent_wavevectors": 12, "frequency_cm-1": 45, "speed_km_per_s": 3.6, "lifetime_ps": 5.7, "percent_of_heat": 6.2}, {"branch": 1, "at": "q = (1/5, 0, 0)", "equivalent_wavevectors": 6, "frequency_cm-1": 22, "speed_km_per_s": 2.5, "lifetime_ps": 18, "percent_of_heat": 5.8}, {"branch": 2, "at": "q = (1/5, 0, 1/9)", "equivalent_wavevectors": 12, "frequency_cm-1": 28, "speed_km_per_s": 2.5, "lifetime_ps": 11, "percent_of_heat": 5.8}, {"branch": 2, "at": "q = (1/5, 0, 0)", "equivalent_wavevectors": 6, "frequency_cm-1": 23, "speed_km_per_s": 2.8, "lifetime_ps": 14, "percent_of_heat": 5.5}, {"branch": 3, "at": "q = (1/5, 0, 0)", "equivalent_wavevectors": 6, "frequency_cm-1": 35, "speed_km_per_s": 3.6, "lifetime_ps": 7.0, "percent_of_heat": 4.7}, {"branch": 2, "at": "q = (0, 0, 1/9)", "equivalent_wavevectors": 2, "frequency_cm-1": 18, "speed_km_per_s": 2.7, "lifetime_ps": 23, "percent_of_heat": 2.2}], "heat_capacity_weighted_anharmonic_linewidth_percent_of_frequency": 3.8, "cubic_forces_at_classical_thermal_displacements_percent_of_harmonic": 24, "four_phonon_percent_of_heat_carrying_phonons_scattering": 9, "tunnelling_percent_of_conductivity": 23}, "structure": {"cell": {"a": 9.552, "c": 6.016}, "sites": [["Dy", "6c", 0.1552, 0.3949, 0], ["Be", "2b", "1/3", "2/3", 0.4127], ["Cr", "2a", 0, 0, 0.3301], ["S", "2b", "1/3", "2/3", 0.7629], ["S", "6c", 0.096, 0.2275, 0.5863], ["S", "6c", 0.1005, 0.5785, 0.2788]], "relaxed_in": "r²SCAN", "starting_structure": "a calculated one from the Materials Project"}, "ground_state": {"method": "r²SCAN", "program": "our DFT code", "energy_above_hull_meV_per_atom": 43, "magnetic_order_without_4f_moments": "antiferromagnetic"}, "notes_on_the_results": {"notes": ["The conductivity would be 8% higher without four-phonon scattering, and unchanged in the relaxation-time approximation.", "Our own correction for the longest sound waves, which phono3py's mesh samples poorly, gives 14% of the conductivity.", "The grains' walls are taken to scatter every phonon. The conductivity in grains includes 0.27 W/(m K) of tunnelling, which was calculated again with the walls' scattering added to the modes' widths. The values by axis within one grain include tunnelling.", "Tunnelling isn't calculated again for the mean values without four-phonon scattering and with one isotope of each element, but is held at 0.27 W/(m K).", "By the fitted force constants, the lowest optical mode at Γ is 55 cm⁻¹, moving the atoms mostly perpendicular to c, with 89% of its kinetic energy on Dy and 11% on S; and the lowest mode of the waves that double the cell, at M, is 44 cm⁻¹, moving the atoms mostly perpendicular to c, with 77% of its kinetic energy on Dy and 18% on S. A mode can be low because its atoms are heavy, so these shares needn't show which atom is held most loosely.", "A separate calculation of its harmonic spectrum, by frozen waves, found no imaginary mode at its own wavevectors.", "The remaining notes are on the crystal's structure and ground state.", "Without a U, the gap in r²SCAN of a compound with moments on an open d shell can be several times too narrow."]}, "run_times": {"this_property": ["Drawing of randomly displaced supercells: 2 s on 4 vCPUs (Intel Xeon).", "Our DFT code, r²SCAN single point, 62 runs (spin-polarised): from 20 s (72 atoms, 3 k-points) to 2.5 min (120 atoms, 12 k-points) on 16 vCPUs (AMD EPYC), summing to 51 min.", "Our DFT code, PBEsol+U single point (24 atoms, 36 k-points, spin-polarised): 60 s on 4 vCPUs (AMD EPYC).", "Our DFT code, PBEsol+U single point (24 atoms, 112 k-points, spin-polarised): 37 s on 16 vCPUs (AMD EPYC).", "Our DFT code, PBEsol+U relaxation (24 atoms, 36 k-points, spin-polarised, 8 steps): 2.1 min on 16 vCPUs (AMD EPYC).", "Our DFT code, PBEsol+U single point with band energies, 3 runs (24 atoms, 112 k-points, spin-polarised): from 38 s (bands at 4 k-points) to 69 s (bands at 59 k-points) on 16 vCPUs (AMD EPYC), summing to 2.6 min.", "Our DFT code, PBEsol+U DFPT permittivity and Born charges with their ground state (24 atoms, 96 k-points, 288-point k-mesh for the field's response in a reduced basis, spin-polarised): 10 min on 32 vCPUs (AMD EPYC).", "phono3py and FourPhonon, phonon Boltzmann transport with three-phonon scattering and randomly sampled four-phonon processes, after a fit of force constants to given forces (24 atoms, 225 three-phonon q-points): 2.9 min on 16 vCPUs (AMD EPYC).", "Together these used 21 vCPU-hours."]}}